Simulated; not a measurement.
{"formula": "Ba2GeSe4", "space_group": "P2_1/m", "property": "surface energy and band edges", "of": {"face": "(1 0 -1)", "termination": "Ba, with Se at 0.33 Å beneath it as cut"}, "method": {"name": "r²SCAN+rVV10 on a slab, with HSE06 for the band edges that are marked so", "program": "dft", "known_error": "In our tests on ten faces, ionisation energies were on average 0.4 eV off in HSE06 and 0.8 in r²SCAN, and up to 1.1 and 1.7 too low (MgO), and seven faces' affinities 0.3 and 0.4 eV off on average, and up to 0.9 and 1.2; the surface energy is untested."}, "notes": ["The cut breaks 11.8 Ba–Se (3.28 to 3.87 Å) bonds per nm², for the two new faces together.", "The slab is bare and stoichiometric. A learned potential (PET-OMat) chose its cut and starting positions, from which r²SCAN+rVV10 relaxed it, with its middle held. A reconstruction may have been missed.", "The remaining notes are on the crystal's structure and ground state.", "The gap in r²SCAN+rVV10 is typically 20 to 30% too narrow, by our tests."], "structure": {"cell": {"a": 7.001, "b": 7.081, "c": 9.173, "beta": 109.15}, "sites": [["Ba", "2e", 0.2135, 0.25, 0.0463], ["Ba", "2e", 0.2852, 0.25, 0.577], ["Ge", "2e", 0.7934, 0.25, 0.2111], ["Se", "2e", 0.5866, 0.25, 0.3681], ["Se", "2e", 0.6311, 0.25, 0.9409], ["Se", "4f", 0.0114, 0.5097, 0.2735]], "relaxed_in": "r²SCAN+rVV10", "starting_structure": "a measured one from the Crystallography Open Database", "slab": {"atoms": 42, "thickness_A": 19.1, "surface_cell": {"a": 7.08, "b": 9.54, "gamma": 90.0}}}, "values": {"surface_energy_J_per_m2": 0.35, "ionisation_energy_eV": 4.31, "electron_affinity_eV": 2.5, "ionisation_energy_hse06_eV": 4.57, "electron_affinity_hse06_eV": 2.22, "gap_at_face_eV": 1.81, "tensile_surface_stress_averaged_over_directions_N_per_m": 0.1, "outer_atoms_move_out_from_slab_middle_A": {"Ba": -0.27}}, "ground_state": {"method": "r²SCAN+rVV10", "program": "dft", "energy_above_hull_meV_per_atom": 0, "magnetic_order": "none"}, "run_times": {"this_property": ["The learned potential PET-OMat, first guess at the structure, which DFT may not use (14 atoms): 14 s on 4 vCPUs (AMD EPYC).", "The learned potential PET-OMat, screening and relaxations of candidate slabs, 3 runs (at most 128 atoms): from 39 s (1 face) to 3.6 min (14 faces) on 16 vCPUs, summing to 4.9 min.", "r²SCAN+rVV10 relaxation in a fixed cell, 6 runs (cell with vacuum): from 21 s (28 atoms, 9 k-points, 5 steps) to 34 s (42 atoms, 6 k-points, 6 steps) on 16 vCPUs (AMD EPYC), summing to 2.7 min.", "r²SCAN+rVV10 single point, 7 runs (cell with vacuum): from 13 s (28 atoms, 4 k-points) to 24 s (42 atoms, 9 k-points) on 16 vCPUs (AMD EPYC), summing to 2.0 min.", "r²SCAN+rVV10 single point, 5 runs: from 11 s (14 atoms, 3×3×3 k-mesh) to 29 s (28 atoms, 4 k-points, cell with vacuum) on 4 vCPUs (AMD EPYC), summing to 91 s.", "r²SCAN+rVV10 single point with band energies, 3 runs (42 atoms, 9 k-points, cell with vacuum): from 50 s (bands at 16 k-points) to 54 s (bands at 17 k-points) on 16 vCPUs (AMD EPYC), summing to 2.6 min.", "r²SCAN+rVV10 single point with band energies, 2 runs (14 atoms, bands at 1 k-point): 12 s (3×3×3 k-mesh) and 15 s (24 k-points) on 4 vCPUs (AMD EPYC).", "HSE06 single point (14 atoms, 24 k-points): 19 s on 16 vCPUs (AMD EPYC).", "HSE06 single point, 3 runs (28 atoms, 4 k-points, cell with vacuum): 41 to 53 s each on 16 vCPUs (AMD EPYC), summing to 2.3 min.", "Together these used 4.1 vCPU-hours.", "These runs were for 3 cuts of its faces together."]}}